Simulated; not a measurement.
{"formula": "Tl2BiP2S7", "space_group": "C2/c", "property": "the band gap in LAK, TASK, mTASK or HLE17, semilocal stand-ins for a hybrid", "method": {"name": "a meta-GGA made for gaps, starting from the crystal as relaxed in r²SCAN+rVV10", "program": "VASP 6.6.1", "settings": {"functional": "HLE17"}, "run_in": "HLE17", "in_general": "Each meta-GGA is self-consistent on the ground state's structure and magnetic order, without spin–orbit coupling. Against measured gaps, our mean signed errors for s–p semiconductors and for insulators over 4.5 eV were: TASK +0.1 and −0.5 eV, mTASK +0.4 and +0.5, LAK −0.2 and −2.4, HLE17 −0.3 and −1.7, and r²SCAN −0.6 and −2.5. All were low for oxides with empty d shells, and TASK averaged −0.7 in oxides and fluorides. VASP gives the levels, and our own scripts find the band edges. Any check in GPAW calls Libxc through a wrapper of our own for LAK and HLE17, and makes some of its PAW files afresh.", "caveats": ["HLE17's authors scaled its exchange and correlation empirically, partly to match semiconductors' measured band gaps, and this crystal may have been among those used."]}, "structure": {"cell": {"a": 23.042, "b": 6.69, "c": 18.422, "beta": 121.01}, "sites": [["Tl", "8f", 0.0095, 0.0288, 0.3831], ["Tl", "8f", 0.1799, 0.4966, 0.5258], ["Bi", "8f", 0.1616, 0.4525, 0.7452], ["P", "8f", 0.049, 0.4773, 0.811], ["P", "8f", 0.163, 0.0065, 0.1351], ["S", "8f", 0.0256, 0.48, 0.9006], ["S", "8f", 0.098, 0.2237, 0.8095], ["S", "8f", 0.0986, 0.2301, 0.5842], ["S", "8f", 0.1013, 0.2804, 0.308], ["S", "8f", 0.1051, 0.257, 0.1005], ["S", "8f", 0.218, 0.032, 0.765], ["S", "8f", 0.2288, 0.0124, 0.0911]], "relaxed_in": "r²SCAN+rVV10", "starting_structure": "a measured one from the Crystallography Open Database"}, "values": {"band_gap_in_HLE17_in_eV": 2.51, "excess_of_the_least_direct_gap_over_the_band_gap_in_HLE17_in_eV": 0.1}, "notes_on_the_results": {"notes": ["Band gap in HLE17, by VASP, on the structure that r²SCAN+rVV10 gave: 2.51 eV, indirect, from the zone-boundary point k = (0.5, 0.5, 0) to a point near k = (0.34, 0, −0.41). The least direct gap is 2.61 eV, at a point near k = (0.5, 0, −0.67). Here k is in the reciprocal axes of the conventional cell.", "Band gap in r²SCAN+rVV10 itself, by our DFT code in the ground state: 2.29 eV, indirect, from a point near k = (0, 0.33, 0) to a point near k = (0.31, 0, −0.38)."]}, "run_times": {"this_calculation": ["VASP, HLE17 ground state and band-edge search (48 atoms, 10 k-points): 78 min on 16 vCPUs (AMD EPYC)."]}}